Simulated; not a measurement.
{"formula": "Ca2Ni3Ge2", "space_group": "C2/m", "property": "orbital make-up of the electronic states", "method": {"name": "r²SCAN, with Löwdin's projections of the states", "program": "our DFT code", "known_error": "In our tests on 61 crystals, our DFT code and VASP agreed within 0.05 eV on a centre and 1 point on a share nine times in ten, but another choice of orbitals often changes a share by 10 to 60% of itself, and typically moves a centre by 0.1 eV, or by 0.3 for an early metal's d and 0.7 for a metal's p."}, "notes": ["Our DFT code projects the states on free atoms' orbitals, made orthogonal by Löwdin's method, and our own script averages over energy, so counts and shares are approximate.", "A shell's centre is the mean energy of the middle 80% of its filled states, over all its element's atoms, and its marks are the means around their 10% and 90% points. Its count includes its share of the bonds, so a formally empty shell has one too.", "Energies are from the Fermi level, and states are counted down to −12 eV, or −17 for Ge 4s and Ge 4p. A shell may have gaps between its marks, so its centre is a mean and needn't be a level. Weight in a distant band can pull a mark far out, and the centre too.", "Densities of states are of both spins, and are converged to about 5%, except beside narrow peaks and in dips. Those at the Fermi level are averaged over about 0.1 eV, so beside a steep edge they take in its tail.", "The rest of the states lies in shells that aren't named, such as most elements' outer s, or in no orbital, as between the atoms. Most metals' empty p shells aren't projected on, so their neighbours' counts and shares take in part of that weight.", "The empty d shell of Ca is projected on for the shares, and not for the counts.", "The d shell of Ca is wide enough to take in part of the neighbours' states, so its weight at the Fermi level can be too high."], "caution": "The crystal's structure or ground state is in some doubt; see the notes after the results.", "values": {"filled_shells": {"Ni 3d": {"electrons_per_atom": 9.0, "centre_eV": -1.77, "lower_mark_eV": -3.2, "upper_mark_eV": -0.8}, "Ge 4s": {"electrons_per_atom": 1.6, "centre_eV": -9.08, "lower_mark_eV": -10.5, "upper_mark_eV": -4.2}, "Ge 4p": {"electrons_per_atom": 3.5, "centre_eV": -3.23, "lower_mark_eV": -5.2, "upper_mark_eV": -0.7}}, "states_at_the_fermi_level_per_eV_per_atom": 0.45, "mean_states_per_eV_per_atom_in_ranges_from_the_fermi_level": {"−1.5 to 0 eV": 1.22, "−0.3 to 0 eV": 0.53, "0 to 0.3 eV": 0.38, "0 to 1.5 eV": 0.47}, "shares_at_the_fermi_level_percent": {"Ni 3d": 50, "Ge 4p": 26, "Ca 3d": 15, "Ge 4s": 1, "the rest": 8}, "states_at_the_fermi_level_per_eV_per_atom_of_its_element": {"Ca 3d": 0.23, "Ni 3d": 0.52, "Ge 4s": 0.017, "Ge 4p": 0.41}}, "structure": {"cell": {"a": 10.695, "b": 3.817, "c": 6.777, "beta": 116.82}, "sites": [["Ca", "4i", 0.3714, 0, 0.2448], ["Ni", "2a", 0, 0, 0], ["Ni", "4i", 0.1583, 0, 0.4217], ["Ge", "4i", 0.3576, 0, 0.7803]], "relaxed_in": "r²SCAN", "starting_structure": "a calculated one from the Alexandria database"}, "ground_state": {"method": "r²SCAN", "program": "our DFT code", "energy_above_hull_meV_per_atom": 70, "magnetic_order": "none"}, "notes_on_the_results": {"notes": ["Within 1.5 eV of the Fermi level the density of states, per eV and atom and averaged over about 0.1 eV, is highest (2.63) at the lower end of that range. Within 1.5 eV of the Fermi level it is lowest (0.37) at +0.20 eV.", "The remaining notes are on the crystal's structure and ground state.", "The crystal lies 70 meV per atom above another structure of this formula, one from the Materials Project in space group Pmma."]}, "run_times": {"this_property": ["Our DFT code, r²SCAN single point with density of states, 2 runs (7 atoms, 11×11×11 k-mesh, 20×20×20 k-mesh for the density of states): 66 s to 1.8 min each on 16 vCPUs.", "Of these, the runs added for the analysis of the shells (methods run: r²SCAN) used 18 vCPU-minutes.", "Of these, the runs added for the analysis of the Fermi level (methods run: r²SCAN) used 28 vCPU-minutes.", "A calculation may also rest on runs that weren't added for it."]}}